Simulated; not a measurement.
{"formula": "VFeNiRu", "space_group": "Pmmm", "property": "Mössbauer parameters", "of": {"nucleus": "99Ru"}, "method": {"name": "r²SCAN", "program": "dft", "known_error": "In our tests its isomer shifts missed 11 measured ones by 0.06 mm/s on average, of a range of 1.9."}, "notes": ["The parameters are for atoms at rest. Velocities are for the γ ray of 89.4 keV. The coupling is eQVzz, for the excited level's tabulated quadrupole moment Q of +231 mb (Stone, IAEA, INDC(NDS)-0833, 2021).", "The hyperfine field rests on the calculated magnetic order, leaves out its orbital and dipolar parts, which can be as large, and isn't given as a value. In our tests on two oxides, with parallel spins, it was 0.9 and 2.9 times the measured one.", "The isomer shift is against Ru metal, from the density at the nucleus by a straight line that is fitted to the measured shifts of 11 sites. Four of those are complex ions, which we calculated in salts of our own choice. We haven't compared this nucleus's calculated couplings with measured ones.", "The gradients are those of the magnetic state, whose order, uneven filling of the orbitals or slight distortion can give a site a gradient or an asymmetry that the structure's symmetry forbids.", "The remaining notes are on the crystal's structure and ground state.", "r²SCAN puts the magnetic metals Cr, Fe and Co too low in energy beside many of their compounds, so one that has been made can seem unstable, most of all where that element is among its competing phases.", "r²SCAN can give a metal moments that are too large, or that the real one lacks, and can choose the wrong order."], "values": {"sites": {"Ru": {"isomer_shift_mm_per_s": 0.07, "quadrupole_coupling_mm_per_s": -0.5, "Vzz_1e21_V_per_m2": -6.47, "asymmetry": 0.04, "Vzz_axis": "along c", "contact_hyperfine_field_T": null}}}, "structure": {"cell": {"a": 3.534, "b": 3.629, "c": 3.83}, "sites": [["V", "1a", 0, 0, 0], ["Fe", "1g", 0, 0.5, 0.5], ["Ni", "1d", 0.5, 0, 0.5], ["Ru", "1f", 0.5, 0.5, 0]], "relaxed_in": "r²SCAN", "starting_structure": "a calculated one from the Alexandria database"}, "ground_state": {"method": "r²SCAN", "program": "dft", "energy_above_hull_meV_per_atom": 54, "magnetic_order": "ferrimagnetic"}, "notes_on_the_results": {"notes": ["At Ru the calculation gives a contact hyperfine field of −23.4 T, counted as positive along the crystal's net spin moment.", "By Löwdin's projections, Ru's d orbitals hold 7.48 electrons, and dxy + dx²−y² − (dxz + dyz)/2 − dz² is −0.01, with z along the axis of Vzz. These counts move charge from anions to cations, so they compare only between sites with like neighbours, and to about 0.03 electron. A positive imbalance makes Vzz more positive, but uneven p orbitals, which aren't counted, often outweigh it."]}, "run_times": {"this_property": ["r²SCAN single point with electric field gradients, 2 runs (4 atoms, spin-polarised): 78 s (7,680 k-points) and 3.0 min (20,240 k-points) on 16 vCPUs (AMD EPYC).", "r²SCAN single point (4 atoms, 4,056 k-points, spin-polarised): 50 s on 16 vCPUs (AMD EPYC).", "Together these used 83 vCPU-minutes."]}}